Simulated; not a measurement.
{"formula": "Y3Sc4Ir4", "space_group": "Immm", "property": "Mössbauer parameters", "of": {"nucleus": "193Ir"}, "method": {"name": "r²SCAN", "program": "dft", "known_error": "These runs use's own PAW data, which differ from the ground state's."}, "notes": ["Spin–orbit coupling is left out, which can move the gradients at and beside Ir. In our tests it moved some heavy elements' by next to nothing, and Bi's in Bi₂Se₃ by over half."], "structure": {"cell": {"a": 3.865, "b": 8.248, "c": 14.752}, "sites": [["Y", "2a", 0, 0, 0], ["Y", "4j", 0.5, 0, 0.3927], ["Sc", "8l", 0, 0.3101, 0.332], ["Ir", "4h", 0, 0.2042, 0.5], ["Ir", "4i", 0, 0, 0.2346]], "relaxed_in": "r²SCAN", "starting_structure": "a calculated one from the Alexandria database"}, "values": {"sites": {"Ir1": {"isomer_shift_mm_per_s": 2.5, "quadrupole_splitting_mm_per_s": 5.58, "Vzz_1e21_V_per_m2": 33.2, "asymmetry": 0.75, "Vzz_axis": "along c"}, "Ir2": {"isomer_shift_mm_per_s": 2.66, "quadrupole_splitting_mm_per_s": 3.7, "Vzz_1e21_V_per_m2": 23.0, "asymmetry": 0.51, "Vzz_axis": "along a"}}, "mean_isomer_shift_mm_per_s": 2.58}, "ground_state": {"method": "r²SCAN", "program": "dft", "energy_above_hull_meV_per_atom": 77, "magnetic_order": "none"}, "notes_on_the_results": {"notes": ["The parameters are for atoms at rest. Velocities are for the γ ray of 73 keV. The splitting has the sign of eQVzz, for the ground level's tabulated quadrupole moment Q of +751 mb (Stone, IAEA, INDC(NDS)-0833, 2021). A site's number counts its element's sites in the structure's order.", "By Löwdin's projections in the DFT code, Ir1's d orbitals hold 8.22 electrons, and dxy + dx²−y² − (dxz + dyz)/2 − dz² is +0.01, with z along the axis of Vzz; Ir2's d orbitals hold 8.21 electrons, and dxy + dx²−y² − (dxz + dyz)/2 − dz² is +0.01, with z along the axis of Vzz. These counts move charge from anions to cations, so they compare only between sites with like neighbours, and to about 0.03 electron. A positive imbalance makes Vzz more positive, but uneven p orbitals, which aren't counted, often outweigh it.", "The isomer shift is against Ir metal, from the density at the nucleus by a straight line that is fitted to the measured shifts of 7 sites. So few sites make the known error itself unsure, and five of them are complex ions, which we calculated in salts of our own choice."]}, "run_times": {"this_property": ["r²SCAN single point with electric field gradients (11 atoms, 960 k-points): 2.6 min on 4 vCPUs (Intel Xeon).", "r²SCAN single point with electric field gradients on a coarser k-mesh as a check (11 atoms, 400 k-points): 46 s on 4 vCPUs (Intel Xeon).", "r²SCAN single point (11 atoms, 400 k-points): 39 s on 4 vCPUs (AMD EPYC).", "Together these used 16 vCPU-minutes."]}}